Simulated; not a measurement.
{"formula": "Li2PaO3", "space_group": "Cmmm", "property": "relaxed structure and formation energy", "method": {"name": "r²SCAN", "program": "dft", "known_error": "On compounds of Pa to Cm in our tests, with or without rVV10, it missed over 50 measured formation enthalpies by 0.07 to 0.08 eV per atom and 147 volumes by 2.2% on average. Its competing phases and elements may have used any of our builds. Put on one zero, their energies agreed within 0.13 meV per atom in nine of ten, but about one magnetic run in fifty ended in another state."}, "notes": ["A learned potential took the relaxation's first steps, and DFT finished it. No distortion of lower symmetry was looked for, except any that an order of spins or orbitals brings, so the crystal may be unstable against one.", "The values with spin–orbit coupling rest on a further run, with no atom moved and the spins started along c. All the others leave it out. With Pa to Cm we haven't tested the coupling's effect on the formation energy against measurement, and it can differ much between functionals and between programs.", "The hull is built from a list of measured and predicted phases of these elements, in the same method. Most of those were relaxed by a learned potential and then loosely by DFT, which in a few left the potential's cell as it was.", "In our tests the cohesive energies of Th to Cm missed by up to 1 eV per atom.", "A label such as O1 counts that element's sites, in the structure's order.", "The formation energy is relative to bcc Li, tetragonal Pa and O₂ molecules.", "Our list of phases has no other structure of this formula, so none was compared.", "Few compounds of Pa have been made, so a missing competing phase is likelier than usual.", "A partly filled 5f shell has several states in r²SCAN, and a calculation can end in one that is up to 0.1 eV per atom above the lowest, with another gap and another ranking of the magnetic orders.", "The moments on protactinium are the spins alone, without the orbital moment, which opposes the spin and is usually as large or larger. The real moments on protactinium, and their order, may be quite different, or they may vanish.", "Protactinium has no stable isotope, so this crystal is radioactive.", "Its gap is called direct or indirect in the zone of the magnetic cell, which is twice as large as the crystal's primitive cell and folds its bands. r²SCAN puts the filled 5f levels of protactinium too high and the empty ones too low, so the real gap may be much wider than r²SCAN's, as it was by 1.5 to 2 eV in our tests of three dioxides.", "Its two gaps alone don't show whether spin–orbit coupling has inverted the bands.", "With spin–orbit coupling a gap in r²SCAN is usually too narrow, unless the bands are inverted, so it needn't be nearer the real one than the gap without.", "r²SCAN can choose the wrong magnetic order, or give one to a crystal that really has none."], "structure": {"cell": {"a": 4.52, "b": 9.616, "c": 3.588}, "sites": [["Li", "4i", 0, 0.159, 0], ["Pa", "2c", 0.5, 0, 0.5], ["O", "2d", 0, 0, 0.5], ["O", "4i", 0, 0.355, 0]], "relaxed_in": "r²SCAN", "before_relaxation": {"source": "a calculated one from the Alexandria database", "space_group": "Cmmm", "cell": {"a": 4.512, "b": 9.764, "c": 3.605}, "sites": [["Li", "4i", 0, 0.1599, 0], ["Pa", "2c", 0.5, 0, 0.5], ["O", "2d", 0, 0, 0.5], ["O", "4i", 0, 0.3579, 0]]}}, "values": {"formation_energy_eV_per_atom": -2.863, "energy_above_hull_meV_per_atom": 45, "cohesive_energy_eV_per_atom": 5.87, "band_gap_eV": 0.43, "gap_is_direct": true, "least_direct_gap_eV": 0.43, "density_g_per_cm3": 6.24, "volume_Å3_per_atom": 13.0, "magnetic_order": "antiferromagnetic", "kind_of_order_is_decided_in_this_method": true, "net_moment_μB_per_formula_unit": 0.0, "formation_energy_with_spin_orbit_eV_per_atom": -2.863, "band_gap_with_spin_orbit_eV": 0.3, "dimensions_of_bonding": 3, "is_polar": false, "nearest_neighbours_Å": {"Li–O": 1.88, "Pa–O": 2.26}, "neighbours": {"Li": "5 O (1 at 1.88, 2 at 2.26 and 2 at 2.36 Å) [LiO₅ trigonal bipyramid]", "Pa": "6 O (2 at 2.26 and 4 at 2.27 Å) [PaO₆ octahedron, angles 76 to 104°]", "O1": "2 Pa at 2.26 Å and 4 Li at 2.36 Å", "O2": "3 Li (1 at 1.88 and 2 at 2.26 Å) and 2 Pa at 2.27 Å"}, "shortest_distances_of_other_pairs_Å": {"Li–Li": 2.86, "Li–Pa": 3.27, "Pa–Pa": 3.59}, "lowest_mixture_of_other_formulas": [{"formula": "Li2O", "space_group": "Fm-3m", "share_of_atoms": 0.5, "formation_energy_eV_per_atom": -1.982, "structure_is_from": "the Materials Project"}, {"formula": "PaO2", "space_group": "Fm-3m", "share_of_atoms": 0.5, "formation_energy_eV_per_atom": -3.833, "structure_is_from": "the Materials Project"}], "energy_above_that_mixture_meV_per_atom": 45}, "notes_on_the_results": {"notes": ["Through its 5 O, Li shares edges with 3 Li and 4 Pa, and corners with 6 Li (Li–O–Li 99 to 180°) and 2 Pa. Through its 6 O, Pa shares edges with 8 Li and 2 Pa, and corners with 4 Li and 2 Pa (Pa–O–Pa 180°)."]}, "run_times": {"relaxation_and_ground_state": ["The learned potential PET-MAD, first guess at the structure, which DFT may not use (6 atoms): 10 s on 4 vCPUs (AMD EPYC).", "r²SCAN single point, 13 runs: from 6 s (6 atoms, 216 k-points, light settings) to 28 s (6 atoms, 1,188 k-points, spin-polarised) on 4 vCPUs (Intel Xeon), summing to 3.1 min.", "r²SCAN single point, 2 runs (spin-polarised): 18 s (24 atoms, 64 k-points, light settings) and 18 s (12 atoms, 594 k-points) on 16 vCPUs (Intel Xeon).", "r²SCAN relaxation (6 atoms, 504 k-points, spin-polarised, 7 steps): 14 s on 16 vCPUs (Intel Xeon).", "r²SCAN single point with band energies, 2 runs (12 atoms, 594 k-points, spin-polarised): 14 s (bands at 20 k-points) and 24 s (bands at 247 k-points) on 16 vCPUs (Intel Xeon).", "r²SCAN single point with band energies (12 atoms, 75 k-points, bands at 12 k-points, spin-polarised): 16 s on 4 vCPUs (Intel Xeon).", "r²SCAN+SOC single point with band energies, 2 runs (12 atoms, 75 k-points): 15 s (with a search for the band edges over many further k-points) and 18 s (bands at 12 k-points) on 16 vCPUs (Intel Xeon).", "Together these used 47 vCPU-minutes."]}}